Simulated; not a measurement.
{"material": "amorphous Sc₀.₇Ga₀.₃O₁.₅ on GaN", "family": "amorphous insulators on GaN and silicon carbide", "design": {"channel": "GaN", "host": "Sc", "guest": "Ga", "share": 0.3, "nitrogen": 0}, "what": "one periodic stack of amorphous Sc₀.₇Ga₀.₃O₁.₅ and GaN(0001), with two interfaces", "formula": "Ga134Sc32H18N120O78", "method": "Quenched from the melt with the learned potential PET-MAD, and partly relaxed in r²SCAN with the channel's inner planes held. The barriers use this stack's line-up, HSE06 edges for the channel, and dielectric-dependent PBE0 edges for the vibrating glass. The channel is two mirrored halves, whose backs are capped with hydrogen and face each other across a gap.", "check_against_measurements": {"summary": "Barriers for holes were compared with 18 photoemission values from three groups, mostly of simple oxides on GaN. A change of insulator within one group's values was 0.63 eV off, against 1.03 eV for predicting no change, but among the metal oxides alone it was hardly better than predicting no change. Barriers for electrons failed the same check (1.6 eV off, no better than no change), and oxynitrides, the interface's own dipole and the other properties are unchecked.", "properties": {"barrier for holes": {"bar": "missed, with an error in a change of 0.63 eV, where 0.5 was allowed and predicting no change gives 1.03", "least_change_taken_as_resolved": "0.65 eV"}}, "failed": {"barrier for electrons": "an error in a change of 1.63 eV, against a bar of 0.50 and 1.60 for predicting no change"}}, "known_limit": "Against 12 measured cases on GaN and SiC, ten of this method's conduction edges were within about 0.8 eV, as often high as low. MgO's was about 3 eV too low, and that of an oxide of Al and Ti 1.5 eV too high. So a change in the barrier for electrons between insulators was no better than predicting none.", "caveats": ["By our own rule, a cell is partly crystallised if its cations' strongest Bragg peak is over half a perfect crystal's. Glassy ones have 0.15 to 0.4 of it, and some lie between.", "The hybrid's gaps of these glasses can miss those of real films by about 2 eV either way. Silica's is 9.9 eV against a measured 8.9 (Afanas'ev and Stesmans, 2000), and MgO's barriers on GaN are 2.3 eV for holes and 0.1 for electrons, against a measured 1.2 and 2.8 (Supardan and colleagues, 2019)."], "quench_ps": 13.8, "partly_crystallised": false, "strongest_bragg_peak_of_the_cations": 0.359, "barriers_ev": {"electrons": 1.286, "holes": 1.274}, "r2scan_gap_at_one_k_point_ev": 2.381, "largest_force_left_ev_angstrom": 0.08, "structure_from_learned_potential": {"lattice_angstrom": [[9.567, 5.524, 0.0], [-9.567, 5.524, 0.0], [0.0, 0.0, 46.513]], "sites_fractional": [["Ga", 0.9987, 0.498, 0.6024], ["Ga", 0.1636, 0.8286, 0.6009], ["Ga", 0.9978, 0.9982, 0.6027], ["Ga", 0.1688, 0.3336, 0.6031], ["Ga", 0.3305, 0.6639, 0.6026], ["Ga", 0.3332, 0.166, 0.6026], ["Ga", 0.4991, 0.4973, 0.6042], ["Ga", 0.6636, 0.8293, 0.6043], ["Ga", 0.4976, 0.9959, 0.6021], ["Ga", 0.6639, 0.331, 0.6032], ["Ga", 0.8285, 0.6611, 0.604], ["Ga", 0.8323, 0.1639, 0.6019], ["N", 0.1644, 0.6626, 0.5884], ["N", 0.3312, 0.9975, 0.5889], ["N", 0.1655, 0.1652, 0.5896], ["N", 0.3349, 0.4992, 0.5893], ["N", 0.4985, 0.83, 0.5892], ["N", 0.4996, 0.3328, 0.5891], ["N", 0.6646, 0.6639, 0.5901], ["N", 0.8295, 0.9959, 0.5891], ["N", 0.6647, 0.1646, 0.5893], ["N", 0.8312, 0.4969, 0.5895], ["N", 0.9953, 0.8287, 0.5893], ["N", 0.9999, 0.3315, 0.5893], ["Ga", 0.1667, 0.6659, 0.5468], ["Ga", 0.3334, 0.0002, 0.5471], ["Ga", 0.1665, 0.1666, 0.5475], ["Ga", 0.3341, 0.5002, 0.5475], ["Ga", 0.5003, 0.8329, 0.5474], ["Ga", 0.5002, 0.3339, 0.5474], ["Ga", 0.6664, 0.6663, 0.5479], ["Ga", 0.8326, 0.9989, 0.5474], ["Ga", 0.6665, 0.1669, 0.5473], ["Ga", 0.833, 0.4998, 0.5475], ["Ga", 0.999, 0.8325, 0.5474], ["Ga", 0.0003, 0.3333, 0.5473], ["N", 0.0, 0.5, 0.5336], ["N", 0.1667, 0.8333, 0.5336], ["N", 0.0, 0.0, 0.5336], ["N", 0.1667, 0.3333, 0.5336], ["N", 0.3333, 0.6667, 0.5336], ["N", 0.3333, 0.1667, 0.5336], ["N", 0.5, 0.5, 0.5336], ["N", 0.6667, 0.8333, 0.5336], ["N", 0.5, 0.0, 0.5336], ["N", 0.6667, 0.3333, 0.5336], ["N", 0.8333, 0.6667, 0.5336], ["N", 0.8333, 0.1667, 0.5336], ["Ga", 0.0, 0.5, 0.4915], ["Ga", 0.1667, 0.8333, 0.4915], ["Ga", 0.0, 0.0, 0.4915], ["Ga", 0.1667, 0.3333, 0.4915], ["Ga", 0.3333, 0.6667, 0.4915], ["Ga", 0.3333, 0.1667, 0.4915], ["Ga", 0.5, 0.5, 0.4915], ["Ga", 0.6667, 0.8333, 0.4915], ["Ga", 0.5, 0.0, 0.4915], ["Ga", 0.6667, 0.3333, 0.4915], ["Ga", 0.8333, 0.6667, 0.4915], ["Ga", 0.8333, 0.1667, 0.4915], ["N", 0.1667, 0.6667, 0.4778], ["N", 0.3333, 1.0, 0.4778], ["N", 0.1667, 0.1667, 0.4778], ["N", 0.3333, 0.5, 0.4778], ["N", 0.5, 0.8333, 0.4778], ["N", 0.5, 0.3333, 0.4778], ["N", 0.6667, 0.6667, 0.4778], ["N", 0.8333, 1.0, 0.4778], ["N", 0.6667, 0.1667, 0.4778], ["N", 0.8333, 0.5, 0.4778], ["N", 0.0, 0.8333, 0.4778], ["N", 1.0, 0.3333, 0.4778], ["Ga", 0.1667, 0.6667, 0.4357], ["Ga", 0.3333, 1.0, 0.4357], ["Ga", 0.1667, 0.1667, 0.4357], ["Ga", 0.3333, 0.5, 0.4357], ["Ga", 0.5, 0.8333, 0.4357], ["Ga", 0.5, 0.3333, 0.4357], ["Ga", 0.6667, 0.6667, 0.4357], ["Ga", 0.8333, 1.0, 0.4357], ["Ga", 0.6667, 0.1667, 0.4357], ["Ga", 0.8333, 0.5, 0.4357], ["Ga", 0.0, 0.8333, 0.4357], ["Ga", 1.0, 0.3333, 0.4357], ["N", 0.0, 0.5, 0.4219], ["N", 0.1667, 0.8333, 0.4219], ["N", 0.0, 0.0, 0.4219], ["N", 0.1667, 0.3333, 0.4219], ["N", 0.3333, 0.6667, 0.4219], ["N", 0.3333, 0.1667, 0.4219], ["N", 0.5, 0.5, 0.4219], ["N", 0.6667, 0.8333, 0.4219], ["N", 0.5, 0.0, 0.4219], ["N", 0.6667, 0.3333, 0.4219], ["N", 0.8333, 0.6667, 0.4219], ["N", 0.8333, 0.1667, 0.4219], ["Ga", 0.0, 0.5, 0.3799], ["Ga", 0.1667, 0.8333, 0.3799], ["Ga", 0.0, 0.0, 0.3799], ["Ga", 0.1667, 0.3333, 0.3799], ["Ga", 0.3333, 0.6667, 0.3799], ["Ga", 0.3333, 0.1667, 0.3799], ["Ga", 0.5, 0.5, 0.3799], ["Ga", 0.6667, 0.8333, 0.3799], ["Ga", 0.5, 0.0, 0.3799], ["Ga", 0.6667, 0.3333, 0.3799], ["Ga", 0.8333, 0.6667, 0.3799], ["Ga", 0.8333, 0.1667, 0.3799], ["N", 0.1667, 0.6667, 0.3661], ["N", 0.3333, 1.0, 0.3661], ["N", 0.1667, 0.1667, 0.3661], ["N", 0.3333, 0.5, 0.3661], ["N", 0.5, 0.8333, 0.3661], ["N", 0.5, 0.3333, 0.3661], ["N", 0.6667, 0.6667, 0.3661], ["N", 0.8333, 1.0, 0.3661], ["N", 0.6667, 0.1667, 0.3661], ["N", 0.8333, 0.5, 0.3661], ["N", 0.0, 0.8333, 0.3661], ["N", 1.0, 0.3333, 0.3661], ["H", 0.3333, 1.0, 0.3442], ["H", 0.1667, 0.1667, 0.3442], ["H", 0.3333, 0.5, 0.3442], ["H", 0.5, 0.8333, 0.3442], ["H", 0.6667, 0.6667, 0.3442], ["H", 0.6667, 0.1667, 0.3442], ["H", 0.8333, 0.5, 0.3442], ["H", 0.0, 0.8333, 0.3442], ["H", 1.0, 0.3333, 0.3442], ["Ga", 0.9996, 0.5001, 0.0005], ["Ga", 0.1644, 0.8313, 0.0004], ["Ga", 0.9974, 0.9999, 0.0007], ["Ga", 0.1666, 0.3354, 0.0012], ["Ga", 0.3342, 0.6669, 0.0005], ["Ga", 0.3345, 0.1675, 0.0009], ["Ga", 0.5004, 0.4984, 0.9987], ["Ga", 0.6689, 0.8374, 0.9995], ["Ga", 0.5004, 0.9994, 0.0008], ["Ga", 0.665, 0.3332, 0.9984], ["Ga", 0.8318, 0.6646, 0.999], ["Ga", 0.8361, 0.169, 0.9986], ["N", 0.1667, 0.6663, 0.0138], ["N", 0.3315, 0.999, 0.014], ["N", 0.1664, 0.1668, 0.0137], ["N", 0.3355, 0.5008, 0.0139], ["N", 0.5002, 0.8325, 0.0143], ["N", 0.5008, 0.3335, 0.0138], ["N", 0.666, 0.6673, 0.0124], ["N", 0.8337, 0.0028, 0.0142], ["N", 0.6682, 0.1685, 0.0126], ["N", 0.8315, 0.4984, 0.0134], ["N", 0.9978, 0.8324, 0.0136], ["N", 0.9999, 0.3348, 0.0142], ["Ga", 0.1668, 0.6665, 0.0559], ["Ga", 0.3331, 0.9999, 0.0559], ["Ga", 0.1665, 0.1666, 0.0559], ["Ga", 0.3342, 0.5002, 0.0557], ["Ga", 0.5002, 0.8331, 0.0559], ["Ga", 0.5007, 0.3338, 0.0556], ["Ga", 0.6666, 0.6668, 0.055], ["Ga", 0.8332, 0.0005, 0.0558], ["Ga", 0.6676, 0.1675, 0.0551], ["Ga", 0.8328, 0.4997, 0.0554], ["Ga", 0.9996, 0.8329, 0.0557], ["Ga", 0.9996, 0.3332, 0.0559], ["N", 0.0, 0.5, 0.0696], ["N", 0.1667, 0.8333, 0.0696], ["N", 0.0, 0.0, 0.0696], ["N", 0.1667, 0.3333, 0.0696], ["N", 0.3333, 0.6667, 0.0696], ["N", 0.3333, 0.1667, 0.0696], ["N", 0.5, 0.5, 0.0696], ["N", 0.6667, 0.8333, 0.0696], ["N", 0.5, 0.0, 0.0696], ["N", 0.6667, 0.3333, 0.0696], ["N", 0.8333, 0.6667, 0.0696], ["N", 0.8333, 0.1667, 0.0696], ["Ga", 0.0, 0.5, 0.1117], ["Ga", 0.1667, 0.8333, 0.1117], ["Ga", 0.0, 0.0, 0.1117], ["Ga", 0.1667, 0.3333, 0.1117], ["Ga", 0.3333, 0.6667, 0.1117], ["Ga", 0.3333, 0.1667, 0.1117], ["Ga", 0.5, 0.5, 0.1117], ["Ga", 0.6667, 0.8333, 0.1117], ["Ga", 0.5, 0.0, 0.1117], ["Ga", 0.6667, 0.3333, 0.1117], ["Ga", 0.8333, 0.6667, 0.1117], ["Ga", 0.8333, 0.1667, 0.1117], ["N", 0.1667, 0.6667, 0.1254], ["N", 0.3333, 1.0, 0.1254], ["N", 0.1667, 0.1667, 0.1254], ["N", 0.3333, 0.5, 0.1254], ["N", 0.5, 0.8333, 0.1254], ["N", 0.5, 0.3333, 0.1254], ["N", 0.6667, 0.6667, 0.1254], ["N", 0.8333, 1.0, 0.1254], ["N", 0.6667, 0.1667, 0.1254], ["N", 0.8333, 0.5, 0.1254], ["N", 0.0, 0.8333, 0.1254], ["N", 1.0, 0.3333, 0.1254], ["Ga", 0.1667, 0.6667, 0.1675], ["Ga", 0.3333, 1.0, 0.1675], ["Ga", 0.1667, 0.1667, 0.1675], ["Ga", 0.3333, 0.5, 0.1675], ["Ga", 0.5, 0.8333, 0.1675], ["Ga", 0.5, 0.3333, 0.1675], ["Ga", 0.6667, 0.6667, 0.1675], ["Ga", 0.8333, 1.0, 0.1675], ["Ga", 0.6667, 0.1667, 0.1675], ["Ga", 0.8333, 0.5, 0.1675], ["Ga", 0.0, 0.8333, 0.1675], ["Ga", 1.0, 0.3333, 0.1675], ["N", 0.0, 0.5, 0.1813], ["N", 0.1667, 0.8333, 0.1813], ["N", 0.0, 0.0, 0.1813], ["N", 0.1667, 0.3333, 0.1813], ["N", 0.3333, 0.6667, 0.1813], ["N", 0.3333, 0.1667, 0.1813], ["N", 0.5, 0.5, 0.1813], ["N", 0.6667, 0.8333, 0.1813], ["N", 0.5, 0.0, 0.1813], ["N", 0.6667, 0.3333, 0.1813], ["N", 0.8333, 0.6667, 0.1813], ["N", 0.8333, 0.1667, 0.1813], ["Ga", 0.0, 0.5, 0.2233], ["Ga", 0.1667, 0.8333, 0.2233], ["Ga", 0.0, 0.0, 0.2233], ["Ga", 0.1667, 0.3333, 0.2233], ["Ga", 0.3333, 0.6667, 0.2233], ["Ga", 0.3333, 0.1667, 0.2233], ["Ga", 0.5, 0.5, 0.2233], ["Ga", 0.6667, 0.8333, 0.2233], ["Ga", 0.5, 0.0, 0.2233], ["Ga", 0.6667, 0.3333, 0.2233], ["Ga", 0.8333, 0.6667, 0.2233], ["Ga", 0.8333, 0.1667, 0.2233], ["N", 0.1667, 0.6667, 0.2371], ["N", 0.3333, 1.0, 0.2371], ["N", 0.1667, 0.1667, 0.2371], ["N", 0.3333, 0.5, 0.2371], ["N", 0.5, 0.8333, 0.2371], ["N", 0.5, 0.3333, 0.2371], ["N", 0.6667, 0.6667, 0.2371], ["N", 0.8333, 1.0, 0.2371], ["N", 0.6667, 0.1667, 0.2371], ["N", 0.8333, 0.5, 0.2371], ["N", 0.0, 0.8333, 0.2371], ["N", 1.0, 0.3333, 0.2371], ["H", 0.3333, 1.0, 0.259], ["H", 0.1667, 0.1667, 0.259], ["H", 0.3333, 0.5, 0.259], ["H", 0.5, 0.8333, 0.259], ["H", 0.6667, 0.6667, 0.259], ["H", 0.6667, 0.1667, 0.259], ["H", 0.8333, 0.5, 0.259], ["H", 0.0, 0.8333, 0.259], ["H", 1.0, 0.3333, 0.259], ["Ga", 0.274, 0.0778, 0.8827], ["Ga", 0.5923, 0.4537, 0.7295], ["O", 0.3119, 0.8186, 0.6871], ["O", 0.6446, 0.4587, 0.6903], ["O", 0.4854, 0.476, 0.9591], ["O", 0.1584, 0.9756, 0.6871], ["O", 0.3342, 0.8262, 0.9153], ["Sc", 0.1338, 0.5056, 0.8364], ["O", 0.2879, 0.5173, 0.8605], ["O", 0.3253, 0.9609, 0.7462], ["Sc", 0.4953, 0.3274, 0.9334], ["Sc", 0.5079, 0.8409, 0.9378], ["O", 0.7068, 0.2594, 0.8657], ["O", 0.456, 0.2784, 0.7383], ["O", 0.0118, 0.3181, 0.8583], ["O", 0.652, 0.4683, 0.8323], ["O", 0.4149, 0.266, 0.7948], ["O", 0.3358, 0.6636, 0.9601], ["O", 0.4937, 0.485, 0.6444], ["Sc", 0.3487, 0.5415, 0.7836], ["O", 0.8362, 0.3205, 0.6881], ["Ga", 0.0772, 0.3089, 0.7685], ["O", 0.653, 0.9908, 0.9094], ["O", 0.8351, 0.8435, 0.9141], ["O", 0.5342, 0.5784, 0.798], ["O", 0.4463, 0.1335, 0.9086], ["Sc", 0.7147, 0.6858, 0.8273], ["O", 0.6455, 0.6397, 0.7278], ["O", 0.2594, 0.7001, 0.817], ["Sc", 0.4953, 0.1219, 0.73], ["Sc", 0.5636, 0.0693, 0.8841], ["O", 0.8208, 0.6463, 0.6444], ["O", 0.9996, 0.5006, 0.6427], ["O", 0.1983, 0.1653, 0.8603], ["O", 0.9486, 0.8264, 0.7437], ["O", 0.8459, 0.6591, 0.9595], ["Ga", 0.6, 0.3474, 0.8636], ["O", 0.471, 0.6452, 0.6857], ["O", 0.865, 0.1817, 0.9594], ["O", 0.9979, 0.6753, 0.9119], ["Sc", 0.1621, 0.1669, 0.9394], ["O", 0.6778, 0.168, 0.7412], ["O", 0.4959, 0.9902, 0.6422], ["O", 0.1599, 0.82, 0.6408], ["O", 0.9948, 0.5522, 0.8573], ["Sc", 0.3294, 0.9865, 0.9395], ["O", 0.3199, 0.6628, 0.6422], ["O", 0.3358, 0.3325, 0.6868], ["Sc", 0.8527, 0.2101, 0.7259], ["O", 0.9323, 0.1342, 0.7592], ["O", 0.1753, 0.3533, 0.6426], ["O", 0.1703, 0.5093, 0.6868], ["Sc", 0.4891, 0.8224, 0.6699], ["O", 0.1681, 0.3383, 0.9613], ["O", 0.4813, 0.9826, 0.9618], ["Sc", 0.276, 0.8065, 0.7757], ["O", 0.4587, 0.8963, 0.859], ["Sc", 0.3257, 0.9896, 0.6639], ["Ga", 0.1654, 0.6647, 0.6642], ["Ga", 0.8946, 0.3698, 0.8747], ["O", 0.6553, 0.8238, 0.6443], ["O", 0.9819, 0.9831, 0.6418], ["Ga", 0.0049, 0.7139, 0.8721], ["O", 0.0189, 0.394, 0.7414], ["O", 0.1782, 0.8803, 0.8632], ["O", 0.1485, 0.4196, 0.8002], ["Sc", 0.6541, 0.6562, 0.6781], ["Sc", 0.1316, 0.8696, 0.7262], ["O", 0.6644, 0.9998, 0.6875], ["Sc", 0.835, 0.4927, 0.6698], ["Sc", 0.1612, 0.1573, 0.6972], ["O", 0.3292, 0.6679, 0.7571], ["O", 0.1666, 0.4873, 0.9162], ["Sc", 0.2807, 0.1216, 0.8225], ["O", 0.6765, 0.8716, 0.9607], ["O", 0.2968, 0.9573, 0.8072], ["Sc", 0.3431, 0.503, 0.9362], ["Ga", 0.7754, 0.6953, 0.7576], ["O", 0.1575, 0.0853, 0.7369], ["Sc", 0.8254, 0.0127, 0.9323], ["Ga", 0.2924, 0.2179, 0.7623], ["Sc", 0.1662, 0.5809, 0.7284], ["O", 0.6603, 0.3505, 0.9583], ["O", 0.6112, 0.7196, 0.8578], ["Ga", 0.0058, 0.3356, 0.9376], ["O", 0.8357, 0.1654, 0.6419], ["O", 0.4974, 0.6694, 0.9109], ["Ga", 0.3277, 0.4863, 0.6669], ["O", 0.7013, 0.498, 0.7652], ["O", 0.3172, 0.3256, 0.9134], ["Sc", 0.8321, 0.4909, 0.9365], ["O", 0.638, 0.4562, 0.899], ["O", 0.9824, 0.1678, 0.6922], ["O", 0.4368, 0.1705, 0.8554], ["O", 0.8445, 0.7126, 0.8615], ["Sc", 0.986, 0.8231, 0.6639], ["O", 0.8774, 0.3627, 0.9135], ["O", 0.2655, 0.3707, 0.7567], ["Sc", 0.9849, 0.8308, 0.9368], ["Sc", 0.0071, 0.3317, 0.6653], ["Sc", 0.9787, 0.9868, 0.7698], ["Ga", 0.4836, 0.32, 0.6652], ["Sc", 0.4386, 0.7058, 0.8724], ["O", 0.1159, 0.7062, 0.7492], ["Sc", 0.169, 0.6606, 0.9334], ["O", 0.0116, 0.6656, 0.6875], ["O", 0.0196, 0.1884, 0.9141], ["O", 0.9961, 0.9994, 0.9604], ["Sc", 0.8269, 0.9892, 0.667], ["Sc", 0.1643, 0.31, 0.8804], ["O", 0.8341, 0.831, 0.6865], ["Ga", 0.3023, 0.8601, 0.8385], ["O", 0.8147, 0.8033, 0.7914], ["O", 0.3355, 0.1651, 0.9604], ["O", 0.4908, 0.1538, 0.6868], ["O", 0.0004, 0.4978, 0.9601], ["Ga", 0.5741, 0.4316, 0.7959], ["O", 0.1452, 0.111, 0.7923], ["O", 0.1654, 0.0036, 0.916], ["O", 0.3519, 0.1657, 0.6418], ["Sc", 0.6941, 0.6803, 0.8935], ["O", 0.6623, 0.3298, 0.6434], ["O", 0.1574, 0.8226, 0.9601], ["Sc", 0.6627, 0.1583, 0.6658]]}, "structure_after_r2scan": {"lattice_angstrom": [[9.567, 5.524, 0.0], [-9.567, 5.524, 0.0], [0.0, 0.0, 46.513]], "sites_fractional": [["Ga", 0.9995, 0.5002, 0.6024], ["Ga", 0.165, 0.8312, 0.6012], ["Ga", 0.9996, 0.0009, 0.6031], ["Ga", 0.1701, 0.3362, 0.6033], ["Ga", 0.3318, 0.6663, 0.6026], ["Ga", 0.3345, 0.1684, 0.6031], ["Ga", 0.5001, 0.4996, 0.6042], ["Ga", 0.6649, 0.8317, 0.6044], ["Ga", 0.4987, 0.9982, 0.6024], ["Ga", 0.6648, 0.3334, 0.6034], ["Ga", 0.8297, 0.6636, 0.6042], ["Ga", 0.8336, 0.1664, 0.6021], ["N", 0.1653, 0.6651, 0.5885], ["N", 0.3325, 0.9999, 0.5891], ["N", 0.1671, 0.1677, 0.5898], ["N", 0.3359, 0.5016, 0.5894], ["N", 0.5, 0.8326, 0.5894], ["N", 0.5005, 0.3348, 0.5893], ["N", 0.6658, 0.6663, 0.5902], ["N", 0.8311, 0.9983, 0.5895], ["N", 0.6658, 0.1669, 0.5896], ["N", 0.832, 0.4993, 0.5896], ["N", 0.9966, 0.8311, 0.5896], ["N", 0.0012, 0.3338, 0.5894], ["Ga", 0.1667, 0.6663, 0.547], ["Ga", 0.3335, 0.0004, 0.5473], ["Ga", 0.1668, 0.1669, 0.5477], ["Ga", 0.3341, 0.5002, 0.5476], ["Ga", 0.5004, 0.8332, 0.5475], ["Ga", 0.5002, 0.3339, 0.5475], ["Ga", 0.6665, 0.6666, 0.548], ["Ga", 0.8327, 0.9993, 0.5476], ["Ga", 0.6665, 0.167, 0.5475], ["Ga", 0.833, 0.5001, 0.5476], ["Ga", 0.9989, 0.8327, 0.5476], ["Ga", 0.0005, 0.3335, 0.5474], ["N", 0.0, 0.5, 0.5336], ["N", 0.1667, 0.8333, 0.5336], ["N", 0.0, 0.0, 0.5336], ["N", 0.1667, 0.3333, 0.5336], ["N", 0.3333, 0.6667, 0.5336], ["N", 0.3333, 0.1667, 0.5336], ["N", 0.5, 0.5, 0.5336], ["N", 0.6667, 0.8333, 0.5336], ["N", 0.5, 0.0, 0.5336], ["N", 0.6667, 0.3333, 0.5336], ["N", 0.8333, 0.6667, 0.5336], ["N", 0.8333, 0.1667, 0.5336], ["Ga", 0.0, 0.5, 0.4915], ["Ga", 0.1667, 0.8333, 0.4915], ["Ga", 0.0, 0.0, 0.4915], ["Ga", 0.1667, 0.3333, 0.4915], ["Ga", 0.3333, 0.6667, 0.4915], ["Ga", 0.3333, 0.1667, 0.4915], ["Ga", 0.5, 0.5, 0.4915], ["Ga", 0.6667, 0.8333, 0.4915], ["Ga", 0.5, 0.0, 0.4915], ["Ga", 0.6667, 0.3333, 0.4915], ["Ga", 0.8333, 0.6667, 0.4915], ["Ga", 0.8333, 0.1667, 0.4915], ["N", 0.1667, 0.6667, 0.4778], ["N", 0.3333, 1.0, 0.4778], ["N", 0.1667, 0.1667, 0.4778], ["N", 0.3333, 0.5, 0.4778], ["N", 0.5, 0.8333, 0.4778], ["N", 0.5, 0.3333, 0.4778], ["N", 0.6667, 0.6667, 0.4778], ["N", 0.8333, 1.0, 0.4778], ["N", 0.6667, 0.1667, 0.4778], ["N", 0.8333, 0.5, 0.4778], ["N", 0.0, 0.8333, 0.4778], ["N", 1.0, 0.3333, 0.4778], ["Ga", 0.1667, 0.6667, 0.4357], ["Ga", 0.3333, 1.0, 0.4357], ["Ga", 0.1667, 0.1667, 0.4357], ["Ga", 0.3333, 0.5, 0.4357], ["Ga", 0.5, 0.8333, 0.4357], ["Ga", 0.5, 0.3333, 0.4357], ["Ga", 0.6667, 0.6667, 0.4357], ["Ga", 0.8333, 1.0, 0.4357], ["Ga", 0.6667, 0.1667, 0.4357], ["Ga", 0.8333, 0.5, 0.4357], ["Ga", 0.0, 0.8333, 0.4357], ["Ga", 1.0, 0.3333, 0.4357], ["N", 0.0, 0.5, 0.4219], ["N", 0.1667, 0.8333, 0.4219], ["N", 0.0, 0.0, 0.4219], ["N", 0.1667, 0.3333, 0.4219], ["N", 0.3333, 0.6667, 0.4219], ["N", 0.3333, 0.1667, 0.4219], ["N", 0.5, 0.5, 0.4219], ["N", 0.6667, 0.8333, 0.4219], ["N", 0.5, 0.0, 0.4219], ["N", 0.6667, 0.3333, 0.4219], ["N", 0.8333, 0.6667, 0.4219], ["N", 0.8333, 0.1667, 0.4219], ["Ga", 0.0, 0.5, 0.3799], ["Ga", 0.1667, 0.8333, 0.3799], ["Ga", 0.0, 0.0, 0.3799], ["Ga", 0.1667, 0.3333, 0.3799], ["Ga", 0.3333, 0.6667, 0.3799], ["Ga", 0.3333, 0.1667, 0.3799], ["Ga", 0.5, 0.5, 0.3799], ["Ga", 0.6667, 0.8333, 0.3799], ["Ga", 0.5, 0.0, 0.3799], ["Ga", 0.6667, 0.3333, 0.3799], ["Ga", 0.8333, 0.6667, 0.3799], ["Ga", 0.8333, 0.1667, 0.3799], ["N", 0.1667, 0.6667, 0.3661], ["N", 0.3333, 1.0, 0.3661], ["N", 0.1667, 0.1667, 0.3661], ["N", 0.3333, 0.5, 0.3661], ["N", 0.5, 0.8333, 0.3661], ["N", 0.5, 0.3333, 0.3661], ["N", 0.6667, 0.6667, 0.3661], ["N", 0.8333, 1.0, 0.3661], ["N", 0.6667, 0.1667, 0.3661], ["N", 0.8333, 0.5, 0.3661], ["N", 0.0, 0.8333, 0.3661], ["N", 1.0, 0.3333, 0.3661], ["H", 0.3333, 1.0, 0.3442], ["H", 0.1667, 0.1667, 0.3442], ["H", 0.3333, 0.5, 0.3442], ["H", 0.5, 0.8333, 0.3442], ["H", 0.6667, 0.6667, 0.3442], ["H", 0.6667, 0.1667, 0.3442], ["H", 0.8333, 0.5, 0.3442], ["H", 0.0, 0.8333, 0.3442], ["H", 1.0, 0.3333, 0.3442], ["Ga", 0.0001, 0.5003, 0.0006], ["Ga", 0.165, 0.8318, 0.0005], ["Ga", 0.9982, 0.0004, 0.0009], ["Ga", 0.1672, 0.3358, 0.0013], ["Ga", 0.3348, 0.6673, 0.0007], ["Ga", 0.3351, 0.1679, 0.001], ["Ga", 0.5008, 0.4987, 0.999], ["Ga", 0.6695, 0.8383, 0.9997], ["Ga", 0.5007, 0.9997, 0.0009], ["Ga", 0.6657, 0.3337, 0.9985], ["Ga", 0.8326, 0.6651, 0.9993], ["Ga", 0.837, 0.1694, 0.9988], ["N", 0.1673, 0.6667, 0.0139], ["N", 0.332, 0.9995, 0.0141], ["N", 0.1672, 0.1674, 0.0138], ["N", 0.3361, 0.5013, 0.014], ["N", 0.5008, 0.8331, 0.0143], ["N", 0.5015, 0.3338, 0.0139], ["N", 0.6669, 0.6679, 0.0125], ["N", 0.8347, 0.0033, 0.0143], ["N", 0.6688, 0.1688, 0.0126], ["N", 0.8324, 0.4989, 0.0136], ["N", 0.9987, 0.8329, 0.0137], ["N", 0.0008, 0.3353, 0.0143], ["Ga", 0.1668, 0.6666, 0.0558], ["Ga", 0.3331, 0.9999, 0.0559], ["Ga", 0.1667, 0.1667, 0.0559], ["Ga", 0.3342, 0.5003, 0.0558], ["Ga", 0.5003, 0.8332, 0.0559], ["Ga", 0.5007, 0.3337, 0.0557], ["Ga", 0.6667, 0.6669, 0.055], ["Ga", 0.8333, 0.0007, 0.0558], ["Ga", 0.6675, 0.1676, 0.0551], ["Ga", 0.8329, 0.4997, 0.0555], ["Ga", 0.9996, 0.833, 0.0557], ["Ga", 0.9997, 0.3333, 0.0559], ["N", 0.0, 0.5, 0.0696], ["N", 0.1667, 0.8333, 0.0696], ["N", 0.0, 0.0, 0.0696], ["N", 0.1667, 0.3333, 0.0696], ["N", 0.3333, 0.6667, 0.0696], ["N", 0.3333, 0.1667, 0.0696], ["N", 0.5, 0.5, 0.0696], ["N", 0.6667, 0.8333, 0.0696], ["N", 0.5, 0.0, 0.0696], ["N", 0.6667, 0.3333, 0.0696], ["N", 0.8333, 0.6667, 0.0696], ["N", 0.8333, 0.1667, 0.0696], ["Ga", 0.0, 0.5, 0.1117], ["Ga", 0.1667, 0.8333, 0.1117], ["Ga", 0.0, 0.0, 0.1117], ["Ga", 0.1667, 0.3333, 0.1117], ["Ga", 0.3333, 0.6667, 0.1117], ["Ga", 0.3333, 0.1667, 0.1117], ["Ga", 0.5, 0.5, 0.1117], ["Ga", 0.6667, 0.8333, 0.1117], ["Ga", 0.5, 0.0, 0.1117], ["Ga", 0.6667, 0.3333, 0.1117], ["Ga", 0.8333, 0.6667, 0.1117], ["Ga", 0.8333, 0.1667, 0.1117], ["N", 0.1667, 0.6667, 0.1254], ["N", 0.3333, 1.0, 0.1254], ["N", 0.1667, 0.1667, 0.1254], ["N", 0.3333, 0.5, 0.1254], ["N", 0.5, 0.8333, 0.1254], ["N", 0.5, 0.3333, 0.1254], ["N", 0.6667, 0.6667, 0.1254], ["N", 0.8333, 1.0, 0.1254], ["N", 0.6667, 0.1667, 0.1254], ["N", 0.8333, 0.5, 0.1254], ["N", 0.0, 0.8333, 0.1254], ["N", 1.0, 0.3333, 0.1254], ["Ga", 0.1667, 0.6667, 0.1675], ["Ga", 0.3333, 1.0, 0.1675], ["Ga", 0.1667, 0.1667, 0.1675], ["Ga", 0.3333, 0.5, 0.1675], ["Ga", 0.5, 0.8333, 0.1675], ["Ga", 0.5, 0.3333, 0.1675], ["Ga", 0.6667, 0.6667, 0.1675], ["Ga", 0.8333, 1.0, 0.1675], ["Ga", 0.6667, 0.1667, 0.1675], ["Ga", 0.8333, 0.5, 0.1675], ["Ga", 0.0, 0.8333, 0.1675], ["Ga", 1.0, 0.3333, 0.1675], ["N", 0.0, 0.5, 0.1813], ["N", 0.1667, 0.8333, 0.1813], ["N", 0.0, 0.0, 0.1813], ["N", 0.1667, 0.3333, 0.1813], ["N", 0.3333, 0.6667, 0.1813], ["N", 0.3333, 0.1667, 0.1813], ["N", 0.5, 0.5, 0.1813], ["N", 0.6667, 0.8333, 0.1813], ["N", 0.5, 0.0, 0.1813], ["N", 0.6667, 0.3333, 0.1813], ["N", 0.8333, 0.6667, 0.1813], ["N", 0.8333, 0.1667, 0.1813], ["Ga", 0.0, 0.5, 0.2233], ["Ga", 0.1667, 0.8333, 0.2233], ["Ga", 0.0, 0.0, 0.2233], ["Ga", 0.1667, 0.3333, 0.2233], ["Ga", 0.3333, 0.6667, 0.2233], ["Ga", 0.3333, 0.1667, 0.2233], ["Ga", 0.5, 0.5, 0.2233], ["Ga", 0.6667, 0.8333, 0.2233], ["Ga", 0.5, 0.0, 0.2233], ["Ga", 0.6667, 0.3333, 0.2233], ["Ga", 0.8333, 0.6667, 0.2233], ["Ga", 0.8333, 0.1667, 0.2233], ["N", 0.1667, 0.6667, 0.2371], ["N", 0.3333, 1.0, 0.2371], ["N", 0.1667, 0.1667, 0.2371], ["N", 0.3333, 0.5, 0.2371], ["N", 0.5, 0.8333, 0.2371], ["N", 0.5, 0.3333, 0.2371], ["N", 0.6667, 0.6667, 0.2371], ["N", 0.8333, 1.0, 0.2371], ["N", 0.6667, 0.1667, 0.2371], ["N", 0.8333, 0.5, 0.2371], ["N", 0.0, 0.8333, 0.2371], ["N", 1.0, 0.3333, 0.2371], ["H", 0.3333, 1.0, 0.259], ["H", 0.1667, 0.1667, 0.259], ["H", 0.3333, 0.5, 0.259], ["H", 0.5, 0.8333, 0.259], ["H", 0.6667, 0.6667, 0.259], ["H", 0.6667, 0.1667, 0.259], ["H", 0.8333, 0.5, 0.259], ["H", 0.0, 0.8333, 0.259], ["H", 1.0, 0.3333, 0.259], ["Ga", 0.2728, 0.078, 0.8828], ["Ga", 0.5933, 0.4656, 0.7299], ["O", 0.3139, 0.8219, 0.6872], ["O", 0.6457, 0.4652, 0.6907], ["O", 0.484, 0.4753, 0.9596], ["O", 0.1605, 0.9809, 0.6881], ["O", 0.3334, 0.8248, 0.9157], ["Sc", 0.1318, 0.5093, 0.8373], ["O", 0.2869, 0.5182, 0.8611], ["O", 0.3277, 0.9735, 0.7472], ["Sc", 0.4948, 0.327, 0.9337], ["Sc", 0.5079, 0.8416, 0.9381], ["O", 0.7064, 0.264, 0.8661], ["O", 0.4553, 0.291, 0.7387], ["O", 0.0116, 0.3216, 0.8589], ["O", 0.6471, 0.4729, 0.833], ["O", 0.4135, 0.2685, 0.7952], ["O", 0.3354, 0.6637, 0.9605], ["O", 0.4962, 0.4902, 0.6444], ["Sc", 0.3429, 0.558, 0.7857], ["O", 0.8371, 0.326, 0.6879], ["Ga", 0.0766, 0.3248, 0.7678], ["O", 0.6518, 0.9925, 0.9099], ["O", 0.834, 0.8445, 0.9149], ["O", 0.5253, 0.5828, 0.7998], ["O", 0.4464, 0.1341, 0.909], ["Sc", 0.7127, 0.6908, 0.8281], ["O", 0.6496, 0.6515, 0.7275], ["O", 0.2712, 0.7036, 0.8172], ["Sc", 0.4962, 0.1355, 0.7309], ["Sc", 0.5653, 0.0733, 0.8844], ["O", 0.8233, 0.6521, 0.6446], ["O", 0.0002, 0.505, 0.6426], ["O", 0.1955, 0.1649, 0.8608], ["O", 0.9461, 0.8421, 0.7451], ["O", 0.847, 0.6594, 0.9599], ["Ga", 0.5981, 0.3503, 0.8637], ["O", 0.4736, 0.6508, 0.6856], ["O", 0.8665, 0.1826, 0.9598], ["O", 0.9967, 0.6764, 0.9122], ["Sc", 0.1619, 0.1677, 0.9396], ["O", 0.6795, 0.1814, 0.7412], ["O", 0.4977, 0.995, 0.6425], ["O", 0.1622, 0.8252, 0.6411], ["O", 0.9938, 0.5556, 0.8579], ["Sc", 0.3284, 0.9859, 0.9395], ["O", 0.3224, 0.6683, 0.6421], ["O", 0.3373, 0.3394, 0.6868], ["Sc", 0.8524, 0.2182, 0.7257], ["O", 0.9317, 0.1482, 0.7599], ["O", 0.1768, 0.3582, 0.6427], ["O", 0.1726, 0.5153, 0.6865], ["Sc", 0.4918, 0.8283, 0.6701], ["O", 0.1684, 0.3387, 0.9616], ["O", 0.4788, 0.9818, 0.9621], ["Sc", 0.2747, 0.815, 0.7755], ["O", 0.4592, 0.8996, 0.8598], ["Sc", 0.3277, 0.9941, 0.6648], ["Ga", 0.1676, 0.6693, 0.6638], ["Ga", 0.8937, 0.3727, 0.875], ["O", 0.6584, 0.8293, 0.6444], ["O", 0.9868, 0.9893, 0.6423], ["Ga", 0.0042, 0.7172, 0.8725], ["O", 0.0198, 0.4067, 0.74], ["O", 0.1793, 0.8803, 0.8637], ["O", 0.1377, 0.4294, 0.8003], ["Sc", 0.6564, 0.6623, 0.6778], ["Sc", 0.1319, 0.8896, 0.7285], ["O", 0.6678, 0.0064, 0.6878], ["Sc", 0.836, 0.4977, 0.67], ["Sc", 0.1626, 0.1646, 0.6967], ["O", 0.321, 0.6749, 0.7567], ["O", 0.1667, 0.4872, 0.9165], ["Sc", 0.2787, 0.1238, 0.8229], ["O", 0.6763, 0.8735, 0.9611], ["O", 0.2932, 0.9579, 0.8081], ["Sc", 0.3439, 0.5039, 0.9364], ["Ga", 0.7733, 0.7073, 0.7584], ["O", 0.1589, 0.0995, 0.7371], ["Sc", 0.8249, 0.0141, 0.9323], ["Ga", 0.2914, 0.2298, 0.7631], ["Sc", 0.1618, 0.5966, 0.7271], ["O", 0.6607, 0.3514, 0.9586], ["O", 0.6098, 0.7217, 0.8588], ["Ga", 0.006, 0.3364, 0.9378], ["O", 0.8371, 0.1701, 0.6421], ["O", 0.4971, 0.6705, 0.9115], ["Ga", 0.3291, 0.4929, 0.6671], ["O", 0.6972, 0.5108, 0.7664], ["O", 0.3169, 0.3262, 0.9138], ["Sc", 0.8318, 0.4917, 0.9367], ["O", 0.637, 0.4573, 0.8995], ["O", 0.984, 0.1743, 0.6923], ["O", 0.4358, 0.1734, 0.8558], ["O", 0.8442, 0.7165, 0.862], ["Sc", 0.989, 0.8277, 0.6645], ["O", 0.878, 0.3639, 0.9138], ["O", 0.266, 0.3832, 0.7594], ["Sc", 0.9843, 0.8318, 0.9371], ["Sc", 0.0089, 0.3378, 0.6655], ["Sc", 0.972, 0.9985, 0.7717], ["Ga", 0.4856, 0.3264, 0.6653], ["Sc", 0.4369, 0.7078, 0.873], ["O", 0.1127, 0.7205, 0.7497], ["Sc", 0.1682, 0.6603, 0.9338], ["O", 0.0138, 0.6668, 0.6877], ["O", 0.0193, 0.1894, 0.9144], ["O", 0.9974, 0.0003, 0.9608], ["Sc", 0.8304, 0.9955, 0.6673], ["Sc", 0.1644, 0.3125, 0.8807], ["O", 0.8375, 0.8365, 0.6866], ["Ga", 0.305, 0.8624, 0.8387], ["O", 0.8087, 0.8128, 0.7924], ["O", 0.335, 0.1647, 0.9607], ["O", 0.4921, 0.1593, 0.6874], ["O", 1.0, 0.498, 0.9603], ["Ga", 0.5673, 0.4383, 0.7966], ["O", 0.1438, 0.1149, 0.793], ["O", 0.1651, 0.0044, 0.9163], ["O", 0.3533, 0.1699, 0.6423], ["Sc", 0.6924, 0.6812, 0.894], ["O", 0.6629, 0.3344, 0.6436], ["O", 0.1572, 0.8229, 0.9603], ["Sc", 0.6642, 0.1636, 0.6662]]}, "definitions": "The barrier for holes is the channel's valence edge less the insulator's, and that for electrons is the insulator's conduction edge less the channel's. By our own rule, the glass's valence edge passes over one filled level for every 20 anions, which in oxides usually puts it 0.2 to 0.7 eV under the highest, and with nitrogen can put it further. Its conduction edge passes over up to as many empty levels that are spread over fewer than ten atoms.", "run_times": ["r²SCAN and HSE06 on the channel's crystal (4 atoms): 11 s on 16 vCPUs (Intel Xeon).", "melt, quench and vibrations of the glass with PET-MAD, 6 runs (110 atoms): 2,546 to 2,725 s each on 4 vCPUs (Intel Xeon).", "r²SCAN relaxation of the glass in the DFT code, 6 runs (110 atoms): 106 to 721 s each on 16 vCPUs (AMD EPYC, Intel Xeon).", "levels of the glass in the DFT code, once with HSE06 and twice with dielectric-dependent PBE0, 6 runs (110 atoms): 258 to 551 s each on 16 vCPUs (AMD EPYC, Intel Xeon).", "melt and quench of the insulator on the channel with PET-MAD, 10 runs (292 atoms): 1,356 to 5,800 s each on 16 vCPUs (AMD EPYC).", "r²SCAN relaxation of the stack in the DFT code, 10 runs (382 atoms): 330 to 889 s each on 16 vCPUs (AMD EPYC, Intel Xeon)."]}